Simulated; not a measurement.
{"formula": "Cs3SbSe4", "space_group": "Pnma", "property": "relaxed structure and formation energy", "method": {"name": "r²SCAN+rVV10", "program": "dft"}, "notes": ["A learned potential took the relaxation's first steps, and DFT finished it. No distortion of lower symmetry was looked for, except any that an order of spins or orbitals brings, so the crystal may be unstable against one.", "The values with spin–orbit coupling rest on a further run, with no atom moved. All the others leave it out.", "The hull is built from a list of measured and predicted phases of these elements, in the same method. Most of those were relaxed by a learned potential and then loosely by DFT, which in a few left the potential's cell as it was.", "A label such as Cs1 counts that element's sites, in the structure's order.", "The formation energy is relative to bcc Cs, rhombohedral Sb and trigonal Se.", "The gap in r²SCAN+rVV10 is typically 20 to 30% too narrow, by our tests."], "structure": {"cell": {"a": 10.166, "b": 11.937, "c": 10.385}, "sites": [["Cs", "4c", 0.1475, 0.25, 0.0932], ["Cs", "8d", 0.0482, 0.5408, 0.303], ["Sb", "4c", 0.2266, 0.25, 0.5245], ["Se", "4c", 0.0041, 0.25, 0.4223], ["Se", "4c", 0.1979, 0.25, 0.7617], ["Se", "8d", 0.1541, 0.5769, 0.9628]], "relaxed_in": "r²SCAN+rVV10", "before_relaxation": {"source": "a calculated one from the Materials Project", "space_group": "Pnma", "cell": {"a": 10.312, "b": 12.099, "c": 10.618}, "sites": [["Cs", "4c", 0.1473, 0.25, 0.0857], ["Cs", "8d", 0.053, 0.5418, 0.3022], ["Sb", "4c", 0.2286, 0.25, 0.5229], ["Se", "4c", 0.0109, 0.25, 0.4187], ["Se", "4c", 0.195, 0.25, 0.755], ["Se", "8d", 0.1509, 0.5793, 0.9654]]}}, "values": {"formation_energy_eV_per_atom": -1.086, "energy_above_hull_meV_per_atom": 0, "cohesive_energy_eV_per_atom": 3.08, "band_gap_eV": 1.94, "gap_is_direct": true, "least_direct_gap_eV": 1.94, "density_g_per_cm3": 4.41, "volume_Å3_per_atom": 39.38, "magnetic_order": "none", "formation_energy_with_spin_orbit_eV_per_atom": -1.085, "band_gap_with_spin_orbit_eV": 1.92, "least_direct_gap_with_spin_orbit_eV": 1.92, "dimensions_of_bonding": 3, "is_polar": false, "nearest_neighbours_Å": {"Sb–Se": 2.48, "Cs–Se": 3.48}, "neighbours": {"Cs1": "7 Se at 3.48 to 4.13 Å [2 more Se at 4.80 Å]", "Cs2": "7 Se at 3.60 to 3.83 Å", "Sb": "4 Se (3 at 2.48 and 1 at 2.50 Å) [SbSe₄ tetrahedron]", "Se1": "1 Sb at 2.50 Å and 6 Cs at 3.63 to 3.83 Å", "Se2": "1 Sb at 2.48 Å and 5 Cs (1 at 3.48, 2 at 3.60 and 2 at 3.62 Å)", "Se3": "1 Sb at 2.48 Å and 5 Cs at 3.72 to 4.13 Å"}, "lowest_mixture_of_other_formulas": [{"formula": "Cs3SbSe3", "space_group": "P2_13", "share_of_atoms": 0.438, "formation_energy_eV_per_atom": -1.161, "structure_is_from": "the Materials Project"}, {"formula": "Cs2Se3", "space_group": "Cmc2_1", "share_of_atoms": 0.312, "formation_energy_eV_per_atom": -1.013, "structure_is_from": "the Materials Project"}, {"formula": "CsSbSe2", "space_group": "P2_1/c", "share_of_atoms": 0.25, "formation_energy_eV_per_atom": -0.848, "structure_is_from": "the Materials Project"}], "energy_above_that_mixture_meV_per_atom": -50}, "notes_on_the_results": {"notes": ["Learned potentials relaxed some other structures of this formula and put them higher, and DFT didn't calculate them, so one may still be lower. The nearest are in space groups R3c and I-43m, and are estimated to lie about 25 and 45 meV per atom higher.", "The relaxed crystal is itself among the listed phases, one from the Materials Project, and the Materials Project or the COD lists a sample in its space group.", "No moments survive from a start with parallel spins.", "The band gap is direct, at Γ."], "on_the_method": {"known_error": "On compounds with a large volume per atom in our tests, it missed measured formation enthalpies by 0.06 eV per atom and volumes by 1.7% on average. Its competing phases and elements may have used any of our builds. Put on one zero, their energies agreed within 0.13 meV per atom in nine of ten, but about one magnetic run in fifty ended in another state."}}, "run_times": {"relaxation_and_ground_state": ["The learned potential PET-MAD, first guess at the structure, which DFT may not use (32 atoms): 17 s on 4 vCPUs (AMD EPYC).", "r²SCAN+rVV10 single point (32 atoms, 8 k-points, spin-polarised): 18 s on 16 vCPUs (AMD EPYC).", "r²SCAN+rVV10 single point (32 atoms, 8 k-points): 24 s on 4 vCPUs (AMD EPYC).", "r²SCAN+rVV10 relaxation, 2 runs (32 atoms): 24 s (36 k-points, 2 steps) and 26 s (8 k-points, 7 steps) on 16 vCPUs (AMD EPYC).", "r²SCAN+rVV10 single point with band energies, 2 runs (32 atoms, 8 k-points): 12 s (bands at 4 k-points) and 37 s (bands at 46 k-points) on 16 vCPUs (AMD EPYC).", "r²SCAN+rVV10+SOC single point with band energies (32 atoms, 8 k-points, bands at 11 k-points): 57 s on 16 vCPUs (AMD EPYC).", "Together these used 49 vCPU-minutes."]}}